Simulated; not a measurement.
{"formula": "Yb", "space_group": "Fm-3m", "property": "optical response and colour of a metal", "method": {"name": "r²SCAN", "program": "dft", "known_error": "In our tests on 21 metals, its reflectance near 633 nm missed the measured one by 4 percentage points in the median, but by 19 to 28 in copper, TiN and AuAl₂, and in an earlier test by 38 in VN."}, "notes": ["The spectrum is that of independent particles, without local fields or spin–orbit coupling. The free electrons' damping isn't calculated, but taken as 0.1 eV. The transitions between bands are smeared by 0.1 eV, and their lifetimes, which would smooth peaks and dips, are left out.", "A reflectance is a flat surface's at normal incidence, and the colour is that of its mirror reflection in daylight. They and ε are means over polarisations. The film is free-standing and has that mean ε, and the sunlight is AM1.5G. The sphere is far smaller than the wavelength, and a value for a range is a mean over photon energy.", "Correlation, which makes the electrons of a narrow f band heavier, is left out, so the real plasma energies are probably lower. r²SCAN misplaces the f levels of Yb, so the transitions from or to them are unreliable.", "The lowest plasmon is taken as the first energy at which ε₁ rises through zero with an ε₂ under 2, or under 5 if that zero is sharp. The strongest peak of energy loss can lie far higher.", "The remaining notes are on the crystal's structure and ground state.", "A real form can lie above another if it is made at high pressure or temperature. DFT can also misrank two forms, as r²SCAN puts rutile above anatase, and hcp Co above bcc.", "r²SCAN binds trivalent Yb too weakly, by about 0.6 eV for each Yb atom beyond its usual error, and divalent YbCl₂ by 0.4, in our tests against measurement. It also puts Yb's filled 4f levels too high, which narrows the gap of a compound of divalent Yb or closes it."], "caution": "The crystal's structure or ground state is in some doubt; see the notes after the results.", "values": {"unscreened_plasma_energy_of_free_electrons_eV": 2.18, "lowest_plasmon_eV": 5.88, "interband_onset_eV": null, "reflectance_percent": {"450 nm": 58, "550 nm": 60, "633 nm": 58, "650 nm": 57}, "permittivity_at_633_nm": {"ε1": -4.9, "ε2": 17}, "interband_ε2": {"0.5 eV": 67, "0.75 eV": 42, "1 eV": 26, "1.25 eV": 22, "1.5 eV": 20, "2 eV": 17, "3 eV": 7.6, "5 eV": 1.7}, "plasmonic_quality_−ε1/ε2_at_633_nm": 0.28, "colour_CIELAB": {"L*": 81, "a*": -1, "b*": 1, "C*": 1}, "sunlight_absorbed_by_an_opaque_piece_percent": 40, "daylight_through_a_10_nm_film_percent": 29, "absorption_of_a_small_sphere_in_water_um2_per_um3": {"400 to 700 nm": 23, "700 to 1350 nm": 6.7}, "mean_interband_ε2_from_800_to_2500_nm": 32}, "structure": {"cell": {"a": 5.199}, "sites": [["Yb", "4a", 0, 0, 0]], "relaxed_in": "r²SCAN", "starting_structure": "a measured one from the Crystallography Open Database"}, "ground_state": {"method": "r²SCAN", "program": "dft", "energy_above_hull_meV_per_atom": 24, "magnetic_order": "none"}, "notes_on_the_results": {"notes": ["With the transitions between bands, the lowest plasmon lies at 5.88 eV, where the mean ε₁ rises through zero and ε₂, with the free electrons' part, is 0.92.", "Up to 8 eV, the mean ε₂ of the transitions between bands has local peaks of 2.1 at 6.6 eV and 2.0 at 7.6 eV. It is already over 1 at 0.3 eV, the lowest energy that is looked at, so no onset is given. A clear window, in which it stays under 1 just above the plasmon, is looked for only where the plasmon lies under 5 eV.", "Between 0.5 and 5 eV, a small sphere of it in water absorbs with its most prominent peak at 4.89 eV, where its cross-section for each volume is 216 μm² per μm³ and ε is −2.5 + 1.9i. The sphere's plasmon needs ε₁ near −3.5 and a small ε₂.", "The remaining notes are on the crystal's structure and ground state.", "Its volume ends 15% smaller than in the measured structure from which it began, which is beyond the usual error.", "The crystal lies 24 meV per atom above another structure of this formula, one from the Materials Project in space group Im-3m.", "Spin–orbit coupling takes the ground state's density of states at the Fermi level from 0.75 to 1.82 per eV per atom. So large a change may come from a sharp peak, and is then unreliable."]}, "run_times": {"this_property": ["r²SCAN single point with independent-particle optics (1 atom, 12×12×12 k-mesh, 16 empty bands): 13 s on 4 vCPUs (AMD EPYC)."]}}